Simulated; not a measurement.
{"formula": "Ba2OS", "space_group": "Pnma", "property": "refractive index and optical absorption", "method": {"name": "r²SCAN+rVV10 by independent particles, moved to HSE06's gap, without excitons, local fields, phonons or spin–orbit coupling", "program": "dft", "known_error": "In our tests on 54 crystals with direct gaps over 1.2 eV, it missed the refractive index measured below the gap by 3% on average, while Abbe numbers were about a quarter too high, and absorption near the edge was often only half the measured."}, "notes": ["The onsets share the error of HSE06's gap. In our tests on 150 semiconductors to which it gave 1 to 4 eV, HSE06 missed the measured gap by 0.3 eV on average, and was up to about 1 eV too narrow in ionic ones.", "The remaining notes are on the crystal's structure and ground state.", "The gap in r²SCAN+rVV10 is typically 20 to 30% too narrow, by our tests."], "caution": "The crystal's structure or ground state is in some doubt; see the notes after the results.", "values": {"refractive_index_at_long_wavelengths": 1.99, "electronic_permittivity": 3.97, "refractive_index_at_589_nm": 2.07, "refractive_index_at_589_nm_by_polarisation": {"along a": 2.05, "along b": 2.07, "along c": 2.09}, "birefringence_at_long_wavelengths": 0.023, "birefringence_at_589_nm": 0.037, "abbe_number": 17, "onset_of_direct_absorption_at_1_per_μm_eV": 3.54, "onset_above_band_gap_eV": 0.25, "onset_of_direct_absorption_at_10_per_μm_eV": 3.97, "direct_absorption_at_589_nm_per_μm": 0, "efficiency_of_an_ideal_solar_cell_0.5_μm_thick_by_direct_absorption_percent": 1.2}, "structure": {"cell": {"a": 6.467, "b": 4.361, "c": 16.866}, "sites": [["Ba", "4c", 0.1815, 0.25, 0.1858], ["Ba", "4c", 0.2589, 0.25, 0.9213], ["O", "4c", 0.2971, 0.25, 0.329], ["S", "4c", 0.2478, 0.25, 0.565]], "relaxed_in": "r²SCAN+rVV10", "starting_structure": "a calculated one from the Open Quantum Materials Database"}, "ground_state": {"method": "r²SCAN+rVV10", "program": "dft", "energy_above_hull_meV_per_atom": 129, "magnetic_order": "none"}, "notes_on_the_results": {"notes": ["Every transition is moved up by 0.75 eV, which makes the least direct gap 3.29 eV, as in HSE06. That is also its band gap.", "The transition across r²SCAN+rVV10's least direct gap, at Γ, is weak: its Kane energy 2|p|²/m is 0.17 eV, as a mean over polarisations (0.42 along a, 0.00 along b and 0.08 along c). That is summed over the 3 transitions within about 0.03 eV of the lowest. The first transition at that point whose mean Kane energy is 1 eV or more lies 0.27 eV higher.", "Some polarisation reaches 1 per μm at 3.52 eV, and at 3.71 eV all of them do, a spread of 0.19 eV. By axis, it is first reached at 3.71 eV along a, 3.52 eV along b and 3.54 eV along c.", "Up to 10 eV, the mean ε₂, smoothed by 0.1 eV, has a peak of 5.2 at 8.3 eV.", "The remaining notes are on the crystal's structure and ground state.", "Another structure of this formula, one built by analogy with a form of Ba₂OTe, in space group P4/nmm, lies 32 meV per atom below the crystal."]}, "run_times": {"this_property": ["HSE06 single point with band energies (16 atoms, 24 k-points, bands at 7 k-points): 18 s on 32 vCPUs (AMD EPYC).", "r²SCAN+rVV10 single point with independent-particle optics (16 atoms, 40 k-points, 20-point k-mesh for the optics, 188 bands, k·p interpolation between the k-points): 95 s on 4 vCPUs (Intel Xeon).", "r²SCAN+rVV10 single point with independent-particle optics (16 atoms, 40 k-points, 1 k-point for the optics, 76 empty bands): 53 s on 4 vCPUs (Intel Xeon).", "Together these used 19 vCPU-minutes."]}}